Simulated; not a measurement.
{"what": "the C 1s and Si 2p XPS lines at a defect", "defect": "a dangling bond on C, backed by three Si", "place": "1.0 Å into the 4H-SiC from interface 2, the C face, (000-1), of 4H-SiC under SiO₂", "stack": "SiO₂ on the polar faces of 4H-SiC (model 3)", "series": ["XPS lines: the dangling bonds of one stack, in a stack of SiO₂ on the polar faces of 4H-SiC (model 3)"], "model": "The clean cell has 280 atoms and is 11.1 × 11.1 Å in the plane. It repeats 15 Å of 4H-SiC and 12 Å of amorphous SiO₂, with no vacuum. In the plane the 4H-SiC has r²SCAN's lattice constant (a = 3.078 Å). The film is one small, fully bonded network of about 2.2 g/cm³, which stands in for the glass. Interface 1 has 11 Si–O bonds to the film, with one C adatom on a hollow between three Si (the H3 site). Interface 2 has six C–Si and three C–O bonds to the film. The cell is one of 48 networks that were annealed by switching bonds under a model of springs, with eight H atoms on chosen sorts of site. The learned potential PET-MAD relaxed the lowest, and r²SCAN chose among eight for a low energy, a clean gap, a small field in the channel and a usual density. The cell was aged until 47 anneals and pushes with PET-MAD proposed nothing that r²SCAN put 0.01 eV lower. r²SCAN then relaxed its atoms and its period. A real interface has many local structures, and this is only one.", "method": "XPS binding energies by ΔSCF in VASP 6.6.1, with plane waves to 420 eV and PAW potentials, in the screened hybrid HSE06, the meta-GGA r²SCAN and the GGA PBEsol, each self-consistent. A binding energy is the total energy with one core electron taken from one atom, less the ground state's, with the atoms held. The valence electrons relax about the hole. The hole is spherical and has no spin, and the other core electrons are frozen, so there are no multiplets, spin–orbit splittings, satellites or widths. The structures were relaxed beforehand in our DFT code's HSE06. The runs have the one k-point (¼, ¼, ¼). The electron leaves the cell, and the hole's periodic images are removed by this study's own solution of Komsa and Pasquarello's model, with the layers' calculated optical permittivities. That leaves a lone hole at its nearest interface, with the thick layer on each side going on for ever, and with any layer of under 8.5 Å between them as it is. No layer has free carriers. The defect has the lowest form that a search found near its site, from starts that were built by rule or proposed by learned potentials. It's named as it was built, and its bonds show what it became. Only a few of the added and near atoms have a hole. Most near ones were picked for a bond to an added atom or for the largest change of their potential in our DFT code, so they aren't typical. Each charge has the spin that a search for lower electronic states found in our DFT code, and keeps it with the hole. Of the charges that stayed at the defect, those given are up to three that HSE06 has lowest as the Fermi level crosses the gap of 4H-SiC, with the one at its top, and the neutral one of a bare O vacancy. None under −4 was tried, and those over +4 only for some impurities and added protons. The defect's own images are removed by that model too, with static permittivities, and its cell is lined up with the clean stack at the far atoms. The PAW files are C, H, O and Si_GW. VASP's warning from BRMIX comes once, as a charged cell's run starts from neutral atoms' densities, and is harmless there. Where mixing didn't settle, a run went on by direct minimisation, and any error from FEXCP is that first try's.", "known_errors": "Against measurements, this study's HSE06 values (r²SCAN's at metals) were off on average by 0.32 eV (28.4%) in 55 shifts of atoms at interfaces or defects (with the right sign in 50 of the 51 of 0.3 eV or more), 0.33 eV (12.1%) in 16 shifts between layers (with the right sign in 16 of the 16 of 0.3 eV or more) and 0.42 eV (42% of a typical shift of 1 eV) in 38 lines counted from another element's or from a metal's Fermi level. Our marks are 25% with nine right signs in ten for each of the first two groups, and 0.5 eV for the third. By those, the first misses. Without GeO₂'s values, whose miss led us to change Ge's PAW file, the first group was 0.29 eV (26.6%) off, and the first misses. 49 more measured values have no calculated one. A measured peak's assignment to a bonding is itself often inferred, and some were measured on another shell, as Ga's and Ge's 3d. Of the shifts in the first two groups, Si's 36 were 0.20 eV (10.8%) off. As a test of the frozen core, HSE06's shifts between gas molecules were set against all-electron ΔSCF in PySCF: C 1s was, on average over 6 shifts, 0.09 eV (2%) off, mostly too large; Si 2p was, on average over 5 shifts, 0.26 eV (12%) too large. In r²SCAN, a cell of twice the area moved six shifts in three clean stacks by up to 0.04 eV (4% of a shift of 1 eV), and a 4 × 4 mesh of k-points by up to 0.01. A shift between two layers includes this model's interface dipole. Its error can only be judged from the band offsets, which have the functional's own error too. In our DFT code's HSE06 its barrier for holes from 4H-SiC into amorphous SiO₂, at its (0001) face, is 0.30 eV (11%) under the median of 4 laboratories' measurements, which span 1.1 eV. Over this study's defects the size checks average 0.02, 0.03 and 0.07 eV at charges 0, ±1 and ±2 (about 9, 3 and 6% of the initial-state changes), though far-reaching forms have none. At ±3 and ±4, where few have one, the correction for the defect's images averages 0.4 eV (25%). No higher charge has one, so those are the least sure. ", "notes": ["An unpaired electron splits the lines of the atoms that it lies on, and the values are of the mean.", "No value is given where it wasn't run, as r²SCAN's hole had drawn electrons into an empty level. That is so in HSE06 for C4 in charge 0.", "No value is given where the hole pulls an empty level under the filled ones, and draws electrons into it, which sudden photoemission need not do. That is so in r²SCAN and PBEsol for C4 in charge 0."], "conventions": "A shift is positive where the binding energy is higher, and counts from a layer's mean line in the clean stack: C 1s and Si 2p from that of the 4H-SiC. A mean line is that of the layer's regular inner atoms, with their mean initial state and the mean screening of up to three of them. A shift's initial-state part is that of the core's Kohn–Sham level in the ground state, and its final-state part is the rest, which comes from how the hole is screened. Each binding energy is calculated as a difference from the same line in a gas, and put on an absolute scale by the measured C 1s at 290.91 eV in CH₄ (as given in Huang, J. Chem. Theory Comput., 20, 7990, 2024) and Si 2p at 107.3 eV in SiH₄ (as given in Ozaki, arXiv:1607.05544, 2016). A shift uses no measured value. The valence edge of 4H-SiC is its bulk's, at the layer's middle in the clean stack, in each functional's own bands, and a crystal's includes spin–orbit coupling. Its distance from this cell's last filled level is our DFT code's, with r²SCAN's for PBEsol. A measurement from the Fermi level is higher by that level's height over the edge. An IAO charge is an atom's charge in our DFT code's intrinsic atomic orbitals, in HSE06, without the hole. Atoms keep their numbers in the clean stack. A depth counts from the plane that divides two layers, which an interface's own atoms can lie on either side of. Interface 1 is the Si face, (0001), of 4H-SiC under SiO₂. Interface 2 is the C face, (000-1), of 4H-SiC under SiO₂. Added atoms follow the last. A change is an atom's binding energy with the defect, less its own in the clean stack. Places in Å count from the defect's centre, with z across the layers. A size check is what a cell of twice the area, relaxed again, would add to a line's initial-state part, going by the potential at that atom in our DFT code's HSE06. The values don't include it.", "mean_lines_of_the_clean_stack": [{"line": "Si 2p", "layer": "4H-SiC", "inner_atoms": 60, "of_which_a_hole_counts_in_the_mean": 1, "shift_eV": "the zero", "Si 2p binding energy from the valence edge of 4H-SiC, eV": {"HSE06": 99.23, "r²SCAN": 99.6, "PBEsol": 99.8}, "standard_deviation_of_their_initial_state_shifts_in_PBEsol_eV": 0.11, "slope_of_the_layer's_initial_state_shifts_along_z_in_PBEsol_eV_per_nm": -0.14, "part of the line that is screening by the other layers, in the continuum model, eV": 0.04}, {"line": "C 1s", "layer": "4H-SiC", "inner_atoms": 60, "of_which_a_hole_counts_in_the_mean": 1, "shift_eV": "the zero", "C 1s binding energy from the valence edge of 4H-SiC, eV": {"HSE06": 281.51, "r²SCAN": 281.83, "PBEsol": 282.28}, "standard_deviation_of_their_initial_state_shifts_in_PBEsol_eV": 0.09, "slope_of_the_layer's_initial_state_shifts_along_z_in_PBEsol_eV_per_nm": -0.14, "part of the line that is screening by the other layers, in the continuum model, eV": 0.04}, {"line": "Si 2p", "layer": "amorphous SiO₂", "inner_atoms": 13, "of_which_a_hole_counts_in_the_mean": 3, "shift_eV": {"HSE06": 2.88, "r²SCAN": 2.94, "PBEsol": 2.74}, "Si 2p binding energy from the valence edge of 4H-SiC, eV": {"HSE06": 102.11, "r²SCAN": 102.54, "PBEsol": 102.54}, "standard_deviation_of_their_initial_state_shifts_in_PBEsol_eV": 0.11, "slope_of_the_layer's_initial_state_shifts_along_z_in_PBEsol_eV_per_nm": 0.19, "part of the line that is screening by the other layers, in the continuum model, eV": -0.18}], "the_same_atoms_in_the_clean_stack": [{"atom": "C4", "place": "0.8 Å into the 4H-SiC from interface 2", "bonds_angstrom": {"H185": 1.096, "Si30": 1.855, "Si21": 1.857, "Si18": 1.863}, "iao_charge": -1.0, "C 1s shift, eV": {"HSE06": 0.18, "r²SCAN": 0.21, "PBEsol": 0.15}, "parts_of_PBEsol's_shift_eV": {"initial_state": -0.29, "final_state": 0.44}}, {"atom": "Si21", "place": "1.4 Å into the 4H-SiC from interface 2", "bonds_angstrom": {"C4": 1.857, "C11": 1.874, "C8": 1.883, "C36": 1.885}, "iao_charge": 1.07, "Si 2p shift, eV": {"HSE06": -0.16, "r²SCAN": -0.16, "PBEsol": -0.15}, "parts_of_PBEsol's_shift_eV": {"initial_state": -0.27, "final_state": 0.12}}], "with_the_defect": [{"charge": "0", "net_spin_moment_mu_B": 1, "hirshfeld_spins_in_dft's_HSE06": {"C4": 0.61}, "Fermi levels at which our DFT code's HSE06 has it lowest of the charges that stayed at the defect, in eV over the valence edge of 4H-SiC where that layer comes nearest, in a gap of 3.13 eV": [0.0, 1.88], "place": "1.0 Å into the 4H-SiC from interface 2", "atoms_with_a_hole": [{"atom": "C4", "which": "0.0 Å from the defect's centre", "place": "1.0 Å into the 4H-SiC from interface 2", "bonds_angstrom": {"Si30": 1.83, "Si21": 1.831, "Si18": 1.836}, "bond_angles_degrees": [112, 115, 117], "iao_charge": -0.83, "size_check_eV": 0.0}, {"atom": "Si21", "which": "1.8 Å from the defect's centre", "place": "1.4 Å into the 4H-SiC from interface 2", "bonds_angstrom": {"C4": 1.831, "C11": 1.869, "C8": 1.878, "C36": 1.893}, "iao_charge": 1.06, "Si 2p shift, eV": {"HSE06": -0.2, "r²SCAN": -0.23, "PBEsol": -0.28}, "parts_of_PBEsol's_shift_eV": {"initial_state": -0.34, "final_state": 0.06}, "change_eV": {"HSE06": -0.04, "r²SCAN": -0.07, "PBEsol": -0.13}, "parts_of_PBEsol's_change_eV": {"initial_state": -0.07, "final_state": -0.06}, "size_check_eV": 0.0}], "near_atoms_angstrom": {"C4": [0.0, 0.0, 0.0], "Si21": [1.71, 0.49, 0.42], "Si30": [-1.22, 1.29, 0.46], "Si18": [-0.45, -1.73, 0.41], "C33": [-0.44, -1.72, 2.3], "C36": [1.71, 0.5, 2.32], "C45": [-1.26, 1.26, 2.34], "C15": [-2.92, 0.81, -0.14], "C8": [2.94, -0.69, -0.37], "C11": [2.08, 2.24, -0.12], "C1": [-0.73, 2.97, -0.2], "C3": [0.82, -2.96, -0.21], "C14": [-2.14, -2.21, -0.17], "O255": [1.68, 2.23, -1.53], "O222": [-2.59, 1.08, -1.52], "H188": [-2.12, -2.19, -1.25], "H189": [0.77, -2.97, -1.31]}, "PBEsol's initial-state changes of the near atoms' lines, with no hole, eV": {"C4 1s": 0.39, "Si21 2p": -0.07, "Si30 2p": -0.06, "Si18 2p": -0.04, "C33 1s": 0.07, "C36 1s": 0.03, "C45 1s": 0.04, "C15 1s": -0.01, "C8 1s": 0.0, "C11 1s": -0.02, "C1 1s": 0.0, "C3 1s": 0.01, "C14 1s": 0.0, "O255 1s": -0.02, "O222 1s": -0.03}}, {"charge": "−1", "net_spin_moment_mu_B": 0, "Fermi levels at which our DFT code's HSE06 has it lowest of the charges that stayed at the defect, in eV over the valence edge of 4H-SiC where that layer comes nearest, in a gap of 3.13 eV": [1.89, 3.13], "place": "0.8 Å into the 4H-SiC from interface 2", "atoms_with_a_hole": [{"atom": "C4", "which": "0.0 Å from the defect's centre", "place": "0.8 Å into the 4H-SiC from interface 2", "bonds_angstrom": {"Si21": 1.782, "Si30": 1.783, "Si18": 1.788}, "bond_angles_degrees": [108, 111, 112], "iao_charge": -1.2, "C 1s shift, eV": {"HSE06": -2.34, "r²SCAN": -2.28, "PBEsol": -2.15}, "parts_of_PBEsol's_shift_eV": {"initial_state": -2.13, "final_state": -0.02}, "change_eV": {"HSE06": -2.51, "r²SCAN": -2.5, "PBEsol": -2.3}, "parts_of_PBEsol's_change_eV": {"initial_state": -1.84, "final_state": -0.46}, "size_check_eV": 0.0}, {"atom": "Si21", "which": "1.8 Å from the defect's centre", "place": "1.3 Å into the 4H-SiC from interface 2", "bonds_angstrom": {"C4": 1.782, "C11": 1.892, "C8": 1.899, "C36": 1.93}, "iao_charge": 1.05, "Si 2p shift, eV": {"HSE06": -1.18, "r²SCAN": -1.18, "PBEsol": -1.1}, "parts_of_PBEsol's_shift_eV": {"initial_state": -1.19, "final_state": 0.09}, "change_eV": {"HSE06": -1.03, "r²SCAN": -1.02, "PBEsol": -0.95}, "parts_of_PBEsol's_change_eV": {"initial_state": -0.91, "final_state": -0.04}, "size_check_eV": 0.0}], "near_atoms_angstrom": {"C4": [0.0, 0.0, 0.0], "Si21": [1.63, 0.47, 0.55], "Si30": [-1.16, 1.22, 0.59], "Si18": [-0.42, -1.65, 0.55], "C8": [2.94, -0.69, -0.19], "C15": [-2.92, 0.81, 0.04], "C33": [-0.44, -1.72, 2.47], "C1": [-0.72, 2.97, -0.03], "C36": [1.72, 0.5, 2.48], "C11": [2.08, 2.24, 0.05], "C3": [0.82, -2.95, -0.03], "C14": [-2.13, -2.2, 0.02], "C45": [-1.27, 1.26, 2.5], "O255": [1.72, 2.3, -1.36], "H188": [-2.1, -2.18, -1.07], "O222": [-2.68, 1.14, -1.35], "H189": [0.76, -2.95, -1.13]}, "PBEsol's initial-state changes of the near atoms' lines, with no hole, eV": {"C4 1s": -1.84, "Si21 2p": -0.91, "Si30 2p": -0.9, "Si18 2p": -0.9, "C8 1s": -0.59, "C15 1s": -0.54, "C33 1s": -0.61, "C1 1s": -0.55, "C36 1s": -0.6, "C11 1s": -0.57, "C3 1s": -0.59, "C14 1s": -0.58, "C45 1s": -0.58, "O255 1s": -0.62, "O222 1s": -0.5}}], "agreement_of_the_functionals_on_the_changes": {"margin": 0.1, "all methods": {"on_each_atom's_sign": {"agree": 2, "disagree": 0, "too_close_to_tell": 1}, "on_each_pair's_order": {"agree": 3, "disagree": 0}}, "r²SCAN against HSE06": {"on_each_atom's_sign": {"agree": 2, "disagree": 0, "too_close_to_tell": 1}, "on_each_pair's_order": {"agree": 3, "disagree": 0}, "mean_difference": -0.00333, "mean_absolute_difference_as_percent_of_the_mean_size": 1.4, "mean_absolute_difference_in_changes_between_atoms_as_percent_of_their_mean_size": 1.6}, "PBEsol against HSE06": {"on_each_atom's_sign": {"agree": 2, "disagree": 0, "too_close_to_tell": 1}, "on_each_pair's_order": {"agree": 3, "disagree": 0}, "mean_difference": 0.0667, "mean_absolute_difference_as_percent_of_the_mean_size": 10.6, "mean_absolute_difference_in_changes_between_atoms_as_percent_of_their_mean_size": 12.1}}, "median minutes for one hole on 32 CPUs, with each functional starting from the last one's orbitals": {"PBEsol": 3.9, "r²SCAN": 4.8, "HSE06": 21.8}, "run_times": ["single points of the ground state in VASP, in PBEsol, then r²SCAN, then HSE06, 3 runs (279 to 280 atoms): 1,723 to 3,932 s each on 32 vCPUs (AMD EPYC).", "single points with a core hole in VASP, in PBEsol, then r²SCAN, then HSE06, 10 runs (279 to 280 atoms): 1,102 to 3,217 s each on 32 vCPUs (AMD EPYC, Intel Xeon).", "single points with a core hole in VASP, in PBEsol, then r²SCAN (279 atoms): 624 s on 32 vCPUs (AMD EPYC)."]}